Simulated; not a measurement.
{"formula": "Sr10Mg5WMo4O30", "space_group": "P-1", "property": "effective masses", "method": {"name": "r²SCAN without spin–orbit coupling or phonons, as the bare bands' conductivity masses, averaged over each edge's carriers at 300 K", "program": "The DFT code and BoltzTraP2 26.3.1", "known_error": "In our tests against HSE06 with spin–orbit coupling, r²SCAN's mean masses were 8% off for the electrons of 12 semiconductors and 13% off for the holes of nine, which were mostly too light."}, "notes": ["A carrier's mass is the harmonic mean over directions.", "The distance to the next band is the least at one k-point, among the states within 0.1 eV of the edge.", "The calculated cell is nearly 5 copies of a smaller one. That folds the bands, so the next band can be the same one, brought from another wavevector.", "The remaining notes are on the crystal's structure and ground state.", "The gap in r²SCAN is typically 20 to 30% too narrow, by our tests."], "values": {"electron_mass_mₑ": 2.2, "electron_masses_by_direction_mₑ": {"at 3° from the normal to the ac plane": 1.2, "at 2° from a": 2.2, "at 2° from the normal to the ab plane": 14}, "electron_density_of_states_mass_mₑ": 3.3, "effective_density_of_conduction_states_at_300_K_per_cm3": 1.5e+20, "distance_to_the_next_conduction_band_eV": 0.08, "hole_mass_mₑ": 2.7, "hole_masses_by_direction_mₑ": {"at 21° from the normal to the ac plane": 1.7, "at 7° from a": 3.7, "at 10° from [1−11]": 3.9}, "hole_density_of_states_mass_mₑ": 8.3, "effective_density_of_valence_states_at_300_K_per_cm3": 6e+20, "distance_to_the_next_valence_band_eV": 0.0}, "structure": {"cell": {"a": 5.561, "b": 5.596, "c": 23.002, "alpha": 89.49, "beta": 83.06, "gamma": 60.21}, "sites": [["Sr", "2i", 0.1001, 0.95, 0.8501], ["Sr", "2i", 0.1004, 0.4498, 0.3493], ["Sr", "2i", 0.3001, 0.35, 0.05], ["Sr", "2i", 0.2995, 0.8501, 0.5506], ["Sr", "2i", 0.5001, 0.7499, 0.2499], ["Mg", "1a", 0, 0, 0], ["Mg", "2i", 0.2, 0.4, 0.1998], ["Mg", "2i", 0.4004, 0.7999, 0.4002], ["W", "1g", 0, 0.5, 0.5], ["Mo", "2i", 0.1999, 0.9001, 0.7001], ["Mo", "2i", 0.4, 0.3, 0.9001], ["O", "2i", -0.0081, 0.7624, 0.2517], ["O", "2i", 0.0351, 0.2226, 0.2585], ["O", "2i", 0.0617, 0.9339, 0.3549], ["O", "2i", 0.139, 0.4662, 0.845], ["O", "2i", 0.1646, 0.1776, 0.9413], ["O", "2i", 0.2084, 0.6374, 0.9482], ["O", "2i", 0.1935, 0.1623, 0.4517], ["O", "2i", 0.2359, 0.6234, 0.4591], ["O", "2i", 0.2596, 0.3344, 0.5556], ["O", "2i", 0.3389, 0.8663, 0.0449], ["O", "2i", 0.3646, 0.5776, 0.1411], ["O", "2i", 0.4084, 0.0374, 0.1481], ["O", "2i", 0.3918, 0.5629, 0.6519], ["O", "2i", 0.4347, 0.0231, 0.659], ["O", "2i", 0.4613, 0.7339, 0.7552]], "relaxed_in": "r²SCAN", "starting_structure": "a calculated one from the Materials Project"}, "ground_state": {"method": "r²SCAN", "program": "dft", "energy_above_hull_meV_per_atom": 0, "magnetic_order": "none"}, "run_times": {"this_property": ["r²SCAN single point with band energies, 7 runs (50 atoms, 16 k-points): from 13 s (bands at 1 k-point) to 3.8 min (bands at 320 k-points) on 16 vCPUs (AMD EPYC), summing to 12 min.", "BoltzTraP2, band interpolation and Boltzmann transport (50 atoms, 30 bands, 633 irreducible k-points): 55 s on 4 vCPUs (AMD EPYC).", "Together these used 3.2 vCPU-hours."]}}